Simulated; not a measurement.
{"formula": "Ba2PbTeO6", "space_group": "C2/m", "property": "orbital make-up of the electronic states", "method": {"name": "r²SCAN, with Löwdin's projections of the states", "program": "our DFT code", "known_error": "In our tests on 61 crystals, our DFT code and VASP agreed within 0.05 eV on a centre and 1 point on a share nine times in ten, but another choice of orbitals often changes a share by 10 to 60% of itself, and typically moves a centre by 0.1 eV, or by 0.3 for an early metal's d and 0.7 for a metal's p."}, "notes": ["Our DFT code projects the states on free atoms' orbitals, made orthogonal by Löwdin's method, and our own script averages over energy, so counts and shares are approximate.", "A shell's centre is the mean energy of the middle 80% of its filled states, over all its element's atoms, and its marks are the means around their 10% and 90% points. Its count includes its share of the bonds, so a formally empty shell has one too.", "What a shell has below the lowest energy that is counted, as in the 2s bands of N, O and F, is left out, so its count can be short.", "Energies are from the valence-band top, and states are counted down to −12 eV, or −17 for Ba 5p, Pb 6s and Te 5s. A shell may have gaps between its marks, so its centre is a mean and needn't be a level. Weight in a distant band can pull a mark far out, and the centre too.", "The shares of the highest filled and the lowest empty state are means over any states that are degenerate with them. Those within 0.3 eV can differ, since a flatter band nearby can outweigh that state.", "The rest of the states lies in shells that aren't named, such as most elements' outer s, or in no orbital, as between the atoms. Most metals' empty p shells aren't projected on, so their neighbours' counts and shares take in part of that weight.", "The empty d shell of Ba is projected on for the shares, and not for the counts.", "The d shell of Ba is wide enough to take in part of the neighbours' states, so its weight in the filled states can be too high.", "These states are calculated without spin–orbit coupling, which would split Ba 5p, Pb 6p and Te 5p.", "The remaining notes are on the crystal's structure and ground state.", "The gap in r²SCAN is typically 20 to 30% too narrow, by our tests.", "With spin–orbit coupling a gap in r²SCAN is usually too narrow, so it needn't be nearer the real one than the gap without."], "structure": {"cell": {"a": 10.538, "b": 6.073, "c": 6.198, "beta": 125.02}, "sites": [["Ba", "4i", 0.2474, 0, 0.7419], ["Pb", "2a", 0, 0, 0], ["Te", "2d", 0, 0.5, 0.5], ["O", "4i", 0.2816, 0, 0.2103], ["O", "8j", 0.0398, 0.2745, 0.3235]], "relaxed_in": "r²SCAN", "starting_structure": "a calculated one, made by putting other elements into a structure from the Materials Project or the Crystallography Open Database and relaxing it with the learned potential PET-OMat"}, "values": {"filled_shells": {"Ba 5p": {"electrons_per_atom": 5.9, "centre_eV": -11.66, "lower_mark_eV": -11.8, "upper_mark_eV": -11.1}, "Pb 6s": {"electrons_per_atom": 1.8, "centre_eV": -5.54, "lower_mark_eV": -8.7, "upper_mark_eV": -0.4}, "Pb 6p": {"electrons_per_atom": 1.0, "centre_eV": -4.23, "lower_mark_eV": -8.9, "upper_mark_eV": -2.2}, "Te 5s": {"electrons_per_atom": 0.7, "centre_eV": -9.74, "lower_mark_eV": -11.2, "upper_mark_eV": -7.3}, "Te 5p": {"electrons_per_atom": 1.3, "centre_eV": -5.54, "lower_mark_eV": -7.0, "upper_mark_eV": -3.8}, "O 2p": {"electrons_per_atom": 5.2, "centre_eV": -2.67, "lower_mark_eV": -6.1, "upper_mark_eV": -1.2}}, "shares_within_0.3_eV_of_the_valence_band_top_percent": {"O 2p": 68, "Pb 6s": 25, "Te 5p": 1, "Ba 5d": 1, "the rest": 4}, "shares_within_0.3_eV_of_the_conduction_band_bottom_percent": {"Pb 6p": 33, "O 2p": 28, "Te 5s": 22, "Ba 5d": 2, "Te 5p": 1, "the rest": 14}, "shares_of_the_highest_filled_state_percent": {"O 2p": 69, "Pb 6s": 26, "Te 5s": 1, "the rest": 3}, "shares_of_the_lowest_empty_state_percent": {"Pb 6p": 34, "O 2p": 27, "Te 5s": 23, "Ba 5d": 2, "the rest": 14}}, "ground_state": {"method": "r²SCAN", "program": "our DFT code", "energy_above_hull_meV_per_atom": 0, "magnetic_order": "none"}, "notes_on_the_results": {"notes": ["The highest energy at which Ba 5p holds most of the states is −11.48 eV, and the next band begins 0.60 eV above that.", "The remaining notes are on the crystal's structure and ground state.", "An estimate puts this formula's other structure higher. It rests on a stored DFT result in our DFT code's r²SCAN+rVV10, shifted by a fit to the scale of our DFT code's r²SCAN. Only the shift depends on a structure that a learned potential relaxed."]}, "run_times": {"this_property": ["Our DFT code, r²SCAN single point with density of states, 2 runs (10 atoms, 6×6×6 k-mesh, 13×13×13 k-mesh for the density of states): 24 to 30 s each on 16 vCPUs (AMD EPYC).", "Of these, the runs added for the analysis of the shells (methods run: r²SCAN) used 8.0 vCPU-minutes.", "Of these, the runs added for the analysis of the band edges (methods run: r²SCAN) used 6.4 vCPU-minutes.", "A calculation may also rest on runs that weren't added for it."]}}